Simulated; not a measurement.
{"formula": "Sc2CuB6", "space_group": "Pbam", "property": "relaxed structure and formation energy", "method": {"name": "r²SCAN", "program": "dft", "known_error": "On alloys and other crystals with few anions or none in our tests, it missed measured formation enthalpies by 0.05 eV per atom and volumes by 1.5% on average. Its competing phases and elements may have used any of our builds. Put on one zero, their energies agreed within 0.13 meV per atom in nine of ten, but about one magnetic run in fifty ended in another state."}, "notes": ["A learned potential took the relaxation's first steps, and DFT finished it. No distortion of lower symmetry was looked for, except any that an order of spins or orbitals brings, so the crystal may be unstable against one.", "The hull is built from a list of measured and predicted phases of these elements, in the same method. Most of those were relaxed by a learned potential and then loosely by DFT, which in a few left the potential's cell as it was.", "In our tests the cohesive energies of 22 transition metals missed by 0.4 eV per atom on average, and a compound carries its elements' errors in proportion.", "The states at the Fermi level are averaged over about 0.1 eV.", "A label such as Sc1 counts that element's sites, in the structure's order.", "The formation energy is relative to hcp Sc (ferromagnetic in r²SCAN, unlike the real metal; the moments lower that metal by about 40 meV per Sc atom), fcc Cu and α-rhombohedral B.", "Our list of phases has no other structure of this formula, so none was compared."], "structure": {"cell": {"a": 8.857, "b": 11.179, "c": 3.417}, "sites": [["Sc", "4g", 0.056, 0.13, 0], ["Sc", "4g", 0.1767, 0.4146, 0], ["Cu", "4g", 0.1412, 0.6789, 0], ["B", "4h", 0.0185, 0.2886, 0.5], ["B", "4h", 0.0521, 0.5639, 0.5], ["B", "4h", 0.1029, 0.9726, 0.5], ["B", "4h", 0.1337, 0.82, 0.5], ["B", "4h", 0.2029, 0.2396, 0.5], ["B", "4h", 0.2482, 0.0794, 0.5]], "relaxed_in": "r²SCAN", "before_relaxation": {"source": "a calculated one from the Open Quantum Materials Database", "space_group": "Pbam", "cell": {"a": 8.86, "b": 11.178, "c": 3.421}, "sites": [["Sc", "4g", 0.056, 0.13, 0], ["Sc", "4g", 0.1771, 0.4144, 0], ["Cu", "4g", 0.1409, 0.6786, 0], ["B", "4h", 0.0187, 0.2885, 0.5], ["B", "4h", 0.0524, 0.5636, 0.5], ["B", "4h", 0.1022, 0.9729, 0.5], ["B", "4h", 0.1335, 0.8203, 0.5], ["B", "4h", 0.2028, 0.2399, 0.5], ["B", "4h", 0.248, 0.0792, 0.5]]}}, "values": {"formation_energy_eV_per_atom": -0.599, "energy_above_hull_meV_per_atom": 8, "cohesive_energy_eV_per_atom": 6.05, "band_gap_eV": 0.0, "states_at_fermi_level_per_eV_per_atom": 0.29, "unenhanced_sommerfeld_coefficient_mJ_per_K2_per_mol_of_atoms": 0.68, "density_g_per_cm3": 4.29, "volume_Å3_per_atom": 9.4, "magnetic_order": "none", "dimensions_of_bonding": 3, "is_polar": false, "nearest_neighbours_Å": {"B–B": 1.7, "Cu–B": 2.25, "Sc–B": 2.46}, "neighbours": {"Sc1": "12 B at 2.46 to 2.49 Å, 2 Cu at 2.74 and 2.76 Å and 6 Sc at 3.07 to 3.42 Å", "Sc2": "14 B at 2.60 to 2.67 Å, 3 Cu (1 at 2.97, 1 at 3.00 and 1 at 3.09 Å) and 6 Sc at 3.36 to 3.67 Å", "Cu": "10 B at 2.25 to 2.33 Å and 5 Sc at 2.74 to 3.09 Å", "B1, B2, B4 and B5": "3 B at 1.70 to 1.84 Å, 2 Cu at 2.25 to 2.33 Å and 4 Sc at 2.46 to 2.66 Å", "B3": "3 B (1 at 1.73, 1 at 1.76 and 1 at 1.92 Å) and 6 Sc (4 at 2.49 and 2 at 2.67 Å)", "B6": "3 B (1 at 1.76, 1 at 1.78 and 1 at 1.84 Å), 2 Cu at 2.26 Å and 4 Sc (2 at 2.48 and 2 at 2.60 Å)"}, "shortest_distances_of_other_pairs_Å": {"Cu–Cu": 3.42}, "lowest_mixture_of_other_formulas": [{"formula": "ScB2", "space_group": "P6/mmm", "share_of_atoms": 0.6, "formation_energy_eV_per_atom": -0.903, "structure_is_from": "the Materials Project"}, {"formula": "ScB12", "space_group": "Fm-3m", "share_of_atoms": 0.289, "formation_energy_eV_per_atom": -0.227, "structure_is_from": "the Materials Project"}, {"formula": "Cu", "share_of_atoms": 0.111}], "energy_above_that_mixture_meV_per_atom": 8}, "notes_on_the_results": {"notes": ["No lower state came from starting with parallel or opposed spins."]}, "run_times": {"relaxation_and_ground_state": ["The learned potential PET-MAD, first guess at the structure, which DFT may not use (36 atoms): 19 s on 4 vCPUs (AMD EPYC).", "r²SCAN single point (36 atoms, 32 k-points, spin-polarised): 46 s on 4 vCPUs (Intel Xeon).", "r²SCAN single point, 10 runs: from 12 s (36 atoms, 96 k-points, spin-polarised, light settings) to 36 s (72 atoms, 48 k-points, spin-polarised, light settings) on 16 vCPUs, summing to 3.5 min.", "r²SCAN relaxation (36 atoms, 144 k-points, 5 steps): 16 s on 16 vCPUs (AMD EPYC).", "r²SCAN single point with band energies (36 atoms, 144 k-points, bands at 156 k-points): 28 s on 16 vCPUs (AMD EPYC).", "Together these used 73 vCPU-minutes."]}}